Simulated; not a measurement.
{"formula": "Sr5Mg4Al", "space_group": "P4/mmm", "property": "optical response and colour of a metal", "method": {"name": "r²SCAN", "program": "dft", "known_error": "In our tests on 21 metals, its reflectance near 633 nm missed the measured one by 4 percentage points in the median, but by 19 to 28 in copper, TiN and AuAl₂, and in an earlier test by 38 in VN."}, "notes": ["The spectrum is that of independent particles, without local fields or spin–orbit coupling. The free electrons' damping isn't calculated, but taken as 0.1 eV. The transitions between bands are smeared by 0.1 eV, and their lifetimes, which would smooth peaks and dips, are left out.", "A reflectance is a flat surface's at normal incidence, and the colour is that of its mirror reflection in daylight. They and ε are means over polarisations. The film is free-standing and has that mean ε, and the sunlight is AM1.5G. The sphere is far smaller than the wavelength, and a value for a range is a mean over photon energy. The dip is the lowest clear local minimum from 390 to 750 nm, and its place is only rough.", "The lowest plasmon is taken as the first energy at which ε₁ rises through zero with an ε₂ under 2, or under 5 if that zero is sharp. The strongest peak of energy loss can lie far higher. Over 8 eV ε₁ often grazes zero, so the plasmon can be many eV wide, and another zero could have counted. Its energy hasn't been tested against measurement."], "structure": {"cell": {"a": 4.1, "c": 21.16}, "sites": [["Sr", "1a", 0, 0, 0], ["Sr", "2g", 0, 0, 0.2056], ["Sr", "2g", 0, 0, 0.4105], ["Mg", "2h", 0.5, 0.5, 0.1023], ["Mg", "2h", 0.5, 0.5, 0.3082], ["Al", "1d", 0.5, 0.5, 0.5]], "relaxed_in": "r²SCAN", "starting_structure": "a calculated one from the Alexandria database"}, "values": {"unscreened_plasma_energy_of_free_electrons_eV": 4.0, "least_unscreened_plasma_energy_over_polarisations_eV": 3.59, "polarisation_of_plasmon_and_onset": "across c", "lowest_plasmon_eV": 8.65, "interband_onset_eV": null, "reflectance_percent": {"450 nm": 58, "550 nm": 63, "633 nm": 54, "650 nm": 53}, "permittivity_at_633_nm": {"ε1": -4.0, "ε2": 12}, "dip_in_reflectance": {"wavelength_nm": 660, "reflectance_percent": 53}, "interband_ε2": {"0.5 eV": 59, "0.75 eV": 21, "1 eV": 14, "1.25 eV": 13, "1.5 eV": 11, "2 eV": 13, "3 eV": 5.1, "5 eV": 1.9}, "plasmonic_quality_−ε1/ε2_at_633_nm": 0.32, "colour_CIELAB": {"L*": 82, "a*": -6, "b*": 2, "C*": 7}, "sunlight_absorbed_by_an_opaque_piece_percent": 35, "daylight_through_a_10_nm_film_percent": 37, "width_of_hyperbolic_range_eV": 0.0, "absorption_of_a_small_sphere_in_water_um2_per_um3": {"400 to 700 nm": 34, "700 to 1350 nm": 9.1}, "mean_interband_ε2_from_800_to_2500_nm": 19}, "ground_state": {"method": "r²SCAN", "program": "dft", "energy_above_hull_meV_per_atom": 58, "magnetic_order": "none"}, "notes_on_the_results": {"notes": ["The free electrons' plasma energy is 4.00 eV (4.2 across c and 3.6 along c). The plasmon is given for light polarised across c, where the crystal conducts best. With the transitions between bands, the lowest plasmon lies at 8.65 eV, where that polarisation's ε₁ rises through zero and ε₂, with the free electrons' part, is 0.49.", "For light polarised across c, the ε₂ of the transitions between bands is already over 1 at 0.3 eV, the lowest energy that is looked at, so no onset is given. A clear window, in which it stays under 1 just above the plasmon, is looked for only where the plasmon lies under 5 eV.", "At 633 nm, depending on the polarisation, it reflects 53% across c and 55% along c, a contrast of 3 points by the unrounded values.", "Between 0.5 and 5 eV, a small sphere of it in water absorbs with its most prominent peak at 4.46 eV, where its cross-section for each volume is 182 μm² per μm³ and ε is −2.9 + 2.2i for the polarisation that absorbs most. The sphere's plasmon needs ε₁ near −3.5 and a small ε₂."]}, "run_times": {"this_property": ["r²SCAN single point with independent-particle optics (10 atoms, 162 k-points, 170 bands, k·p interpolation between the k-points): 1.8 min on 4 vCPUs (AMD EPYC)."]}}